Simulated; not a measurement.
{"material": "perovskite BaTiO₃ with 6 Ca for Ba and 6 Hf for Ti in 8 formula units, with its cations in a quasi-random order, stress-free", "wanted": "its permittivity, soft modes and gap, as a capacitor's dielectric", "series": ["perovskite ATiO₃ with 6 Ca for A and 6 Hf for Ti in 8 formula units, with its cations in a quasi-random order, stress-free: A changes", "perovskite BaTiO₃ with 6 M for Ba and 6 Hf for Ti in 8 formula units, with its cations in a quasi-random order, stress-free: M changes", "perovskite BaTiO₃ with 6 Ca for Ba and 6 M for Ti in 8 formula units, with its cations in a quasi-random order, stress-free: M changes", "perovskite BaTiO₃ with 6 Ca for Ba in 8 formula units, made neutral, with its cations in a quasi-random order, stress-free: what makes it neutral changes", "perovskite BaTiO₃ with n times 1 Ca for Ba and 1 Hf for Ti, with its cations in a quasi-random order, stress-free: the share changes"], "method": "Plane-wave PAW DFT in VASP 6.6.1 (a patched build, r10), at 0 K and without spin, in a neutral periodic cell, Ba₂Ca₆Ti₂Hf₆O₂₄. It has a cutoff of 600 eV, mostly the GW potentials, a correction for Pulay stress, and 8 k-points, moved a quarter of a step off Γ. Its cations' order is the one in that cell whose pair correlations are nearest to a random alloy's. The learned potential PET-MAD searched for distortions from 34 shaken starts, and PBEsol relaxed its lowest 2 minima and went on from the lowest. As the cell repeats, its remaining Ba and Ti atoms form endless rows of sites under 4 Å apart. Each functional relaxed the atoms and the lattice itself, and went on downhill wherever a vibration at Γ was unstable, alone or with a strain, whose stiffness was taken from the learned potential. So only distortions with this cell's period were tried. Force constants are by central differences: along all 117 directions in PBEsol, and along the soft and polar ones (17 in r²SCAN+rVV10 and 17 in the LDA) in the others, with PBEsol's between the rest. Optical permittivities and Born charges are by perturbation theory, which VASP doesn't have for meta-GGAs. So each permittivity that is labelled r²SCAN+rVV10 has that functional's structure and forces, but PBEsol's optical part and Born charges on that structure. For fields of 1 MV/cm, the atoms are relaxed at fixed strain under the field's forces on their zero-field Born charges, with the symmetry that the field leaves. Gaps are on a finer mesh through Γ. A hybrid's is for the r²SCAN+rVV10 structure, as PBEsol's gap there plus the hybrid's change from it on a coarse mesh. The dielectric-dependent hybrid is PBE0 with its share of exact exchange set to 1 over PBEsol's mean optical permittivity there.", "definitions": "Permittivities are relative and at fixed strain, for one domain with classical ions at 0 K, and have no part from moving walls, hopping defects or carriers. a, b and c are the conventional axes of the ideal perovskite structure, as this cell deforms them. Where it shears them, values along a, b and c are along the three perpendicular directions that lie nearest to them. A mean is a third of the trace. A numerical range is for every force constant being 0.1 eV/Å² stiffer or softer, and a permittivity is given as over a value where a direction that carries a dipole is too flat to resolve. The permittivity between two fields is the change in electric displacement over the change in field, each applied to the relaxed cell. An axis's soft mode is the lowest transverse vibration that gives at least a tenth of the ions' permittivity along it, or else the one that gives most. Where several give about a tenth, a slight change in the forces can change which that is. A negative frequency is an imaginary one. A polar distortion is one that allows a polarisation which the ions on their ideal sites wouldn't, and may be only a dopant's off-centring. Shifts are from the nearest ideal sites, less the anions' mean shift. Their polarisation has no part from the electrons, and includes that of the atoms that move around a dopant or vacancy, which isn't ferroelectricity. Space groups hold within 0.012 Å, and coordinations are Hoppe's effective ones. A cell's framework is the bonds of the cations on Ti's sites, up to 1.3 times each one's mean length. The cell counts as its phase while it keeps most of the ideal framework's bonds, gains few others, and keeps roughly its shape, so it may be tilted, distorted, or rebuilt around a dopant.", "known_errors": ["Against measurements, where the first method is judged by marks that were set beforehand. In these checks alone, a cell with any polar distortion counts as having a 1/ε of 0, since none of the measured crystals is ferroelectric.", "1/ε of zirconates, hafnates, scandates and like perovskites at room temperature, in r²SCAN+rVV10, PBEsol and the LDA: 22 values are off by a mean 10%, 13% and 11%, or with signs −2.5%, −8% and −2.3% (mark 20%). That passes.", "1/ε between undoped oxides or their axes, in r²SCAN+rVV10, PBEsol and the LDA: 20 changes are off by 23%, 24% and 26% of their mean size (mark 50%); the sign is right in 20, 20 and 20 of 20 (mark 80%). That passes. Scored again afterwards, with each polar cell's own permittivity: 20 changes are off by 24%, 26% and 26% of their mean size; the sign is right in 20, 19 and 20 of 20.", "1/ε with doping or alloying, in rutile, perovskites and MgO, where Al in rutile has only a sign, in r²SCAN+rVV10, PBEsol and the LDA: 7 changes are off by 132%, 122% and 136% of their mean size (mark 50%); the sign is right in 8, 5 and 7 of 10 (mark 80%). That misses. Scored again afterwards, with each polar cell's own permittivity: 7 changes are off by 62%, 72% and 63% of their mean size; the sign is right in 8, 6 and 7 of 10.", "The permittivity in a field has no check against measurements for such oxides.", "Undoped oxides' soft modes at room temperature, in r²SCAN+rVV10, PBEsol and the LDA: 11 values are off by a mean 17%, 27% and 15%, or with signs −14%, −27% and −9% (mark 15%). That misses.", "Undoped oxides' lattice constants at room temperature, in r²SCAN+rVV10, PBEsol and the LDA: 12 values are off by a mean 0.2%, 0.3% and 1.2%, or with signs −0.2%, −0.3% and −1.2% (mark 0.5%). That passes.", "Undoped oxides' optical permittivity, which for the first method is PBEsol's on its structure, in r²SCAN+rVV10, PBEsol and the LDA: 7 values are off by a mean 15%, 16% and 15%, or with signs 15%, 16% and 15% (mark 10%). That misses.", "Undoped oxides' gaps, mostly optical ones, in HSE06, the dielectric-dependent hybrid, r²SCAN+rVV10, PBEsol and the LDA: 18 values are off by a mean 8%, 6%, 29%, 42% and 40%, or with signs −2.6%, 3.0%, −29%, −42% and −40% (mark 10%); 11 changes are off by 38%, 20%, 38%, 48% and 43% of their mean size (mark 50%); the sign is right in 10, 11, 10, 9 and 10 of 11 (mark 80%). That passes.", "A ferroelectric cell's permittivity is that of one frozen domain. So a dopant or strain that makes it more polar can lower it here, and yet raise it at room temperature, by bringing the Curie point nearer. No such permittivity has a check against measurements.", "A finer k-mesh moved a soft mode's force constant by up to 0.1 eV/Å² in rutile, anatase and SrTiO₃, which is about 3% of a permittivity of 100, and 30% of one of 1,000. Equivalent axes can differ by as much. Four cases were repeated whole on finer meshes, which moved their gaps by under 1%.", "In the first 63 repeats in Quantum ESPRESSO, with other potentials, PBEsol's 1/ε differed by a median 3%. Soft crystals differed more: KTaO₃'s permittivity was about 330 here and 2,500 there, and BaO's 109 and 75.", "A doped cell is one arrangement, and not an average over them. So the arrangement, and the cell's shape, can decide the sign of a change, and of a trend with the share.", "The learned potential slightly favours polar forms. Of the first 135 cells that were searched again from another seed, two ended lower, by 1 and 4 meV per formula unit. "], "doubts": ["Some of these results are doubtful; see the notes after them."], "static_permittivity_along_a_b_c": {"r²SCAN+rVV10": [42.7, 28.6, 42.7], "PBEsol": [49.9, 30.4, 49.9], "LDA": [45.7, 28.6, 45.7]}, "principal_static_permittivities": {"r²SCAN+rVV10": [28.5, 41.0, 44.7], "PBEsol": [30.1, 47.4, 52.6], "LDA": [28.3, 43.2, 48.5]}, "optical_permittivity_along_a_b_c": {"PBEsol on the r²SCAN+rVV10 structure": [4.81, 4.73, 4.81], "PBEsol": [4.8, 4.73, 4.8], "LDA": [4.85, 4.78, 4.85]}, "along c (the most polarisable axis in PBEsol)": {"static_permittivity's_numerical_range": {"r²SCAN+rVV10": [40.7, 45.1], "PBEsol": [46.8, 53.7], "LDA": [43.1, 49.0]}, "permittivity_between_fields_of_±1_MV_per_cm": {"r²SCAN+rVV10": 43.2, "PBEsol": 50.5, "LDA": 46.0}, "polarisation_gained_in_each_field_uC_per_cm2": {"r²SCAN+rVV10": [3.58, 3.9], "PBEsol": [4.08, 4.68], "LDA": [3.8, 4.18]}, "energy_stored_in_each_field_J_per_cm3": {"r²SCAN+rVV10": [1.77, 1.98], "PBEsol": [2.0, 2.4], "LDA": [1.87, 2.13]}}, "soft_mode_along_a_b_c_per_cm": {"r²SCAN+rVV10": [83, 96, 83], "PBEsol": [77, 204, 77], "LDA": [80, 122, 80]}, "its_share_of_the_ions'_permittivity": {"r²SCAN+rVV10": [0.12, 0.13, 0.12], "PBEsol": [0.18, 0.12, 0.18], "LDA": [0.19, 0.12, 0.19]}, "the_cell's_lowest_and_highest_optical_vibration_per_cm": {"PBEsol": [65, 809]}, "gap_eV": {"r²SCAN+rVV10": 3.7, "PBEsol": 3.25, "LDA": 3.21, "HSE06": 4.9, "dielectric-dependent hybrid": 5.26}, "dielectric-dependent_hybrid's_share_of_exact_exchange": 0.209, "space_group": {"r²SCAN+rVV10": "Cc, with a polar distortion", "PBEsol": "Cc, with a polar distortion", "LDA": "Cc, with a polar distortion"}, "a_b_c_A": {"r²SCAN+rVV10": [3.99, 4.012, 3.99], "PBEsol": [3.984, 4.011, 3.984], "LDA": [3.948, 3.971, 3.948]}, "angles_deg": {"r²SCAN+rVV10": [90.1, 90.1, 89.9], "PBEsol": [90.2, 90.1, 89.8], "LDA": [90.2, 90.1, 89.8]}, "volume_per_formula_unit_A3": {"r²SCAN+rVV10": 63.87, "PBEsol": 63.66, "LDA": 61.9}, "mean_polar_shift_of_Ti_along_a_b_c_A": {"r²SCAN+rVV10": [-0.072, -0.184, 0.072], "PBEsol": [-0.071, -0.188, 0.071], "LDA": [-0.068, -0.184, 0.068]}, "mean_angle_at_the_anions_that_join_octahedra_deg": {"r²SCAN+rVV10": 153.0, "PBEsol": 152.4, "LDA": 151.7}, "what_explains_them_in_r²SCAN+rVV10": {"by_element": {"Ba": {"mean_bond_A": 2.81, "shortest_bond_A": 2.585, "coordination": 9.9, "largest_shift_A": 0.07, "mean_PBEsol_born_charge_along_a_b_c_e": [2.68, 2.76, 2.68]}, "Ca": {"mean_bond_A": 2.473, "shortest_bond_A": 2.299, "coordination": 6.8, "largest_shift_A": 0.44, "mean_PBEsol_born_charge_along_a_b_c_e": [2.51, 2.49, 2.51]}, "Hf": {"mean_bond_A": 2.073, "shortest_bond_A": 2.024, "coordination": 5.9, "largest_shift_A": 0.11, "mean_PBEsol_born_charge_along_a_b_c_e": [5.8, 5.67, 5.8]}, "Ti": {"mean_bond_A": 1.936, "shortest_bond_A": 1.815, "coordination": 5.0, "largest_shift_A": 0.23, "mean_PBEsol_born_charge_along_a_b_c_e": [5.66, 5.32, 5.66]}, "O": {"largest_shift_A": 0.64, "mean_PBEsol_born_charge_along_a_b_c_e": [-2.77, -2.71, -2.77]}}, "framework's_bonds": {"ideal": 48, "lost": 0, "new": 0}, "valence_edge": {"over_the_mean_potential_at_the_oxygen_cores_eV": 121.63, "elements'_shares": {"O": 0.94, "Hf": 0.05}}, "conduction_edge": {"over_the_mean_potential_at_the_oxygen_cores_eV": 125.33, "elements'_shares": {"Ti": 0.69, "Hf": 0.18, "O": 0.08}}}, "changes": {"from": "perovskite BaTiO₃, stress-free", "1000 over the mean static permittivity": {"r²SCAN+rVV10": 5.8, "PBEsol": 5.2, "LDA": 13.8, "methods_agree_on_the_sign": "yes"}, "the permittivity between fields of ±1 MV/cm along the most polarisable axis": {"r²SCAN+rVV10": -10.2, "PBEsol": -15.9, "LDA": -213.0, "methods_agree_on_the_sign": "yes"}, "the gap, in eV": {"r²SCAN+rVV10": 0.95, "PBEsol": 0.93, "LDA": 1.08, "HSE06": 1.03, "dielectric-dependent hybrid": 1.38, "methods_agree_on_the_sign": "yes"}}, "second_code": {"method": "PBEsol in Quantum ESPRESSO 7.5, with PseudoDojo's norm-conserving potentials at 100 Ry, on VASP's PBEsol structure and k-points. It has its own optical permittivity, Born charges and forces, with the ions free only along VASP's responses to fields. A negative inverse means that this structure is unstable there.", "1000_over_each_principal_static_permittivity": {"VASP": [19.0, 21.1, 33.2], "Quantum ESPRESSO": [18.9, 20.8, 32.9]}, "mean_optical_permittivity": {"VASP": 4.78, "Quantum ESPRESSO": 4.73}, "its_pressure_less_VASP's_GPa": -1.3}, "r²SCAN+rVV10_structure": {"cell_A": [[7.98, 0.01, -0.006], [0.01, 8.024, -0.01], [-0.006, -0.01, 7.98]], "fractional_positions": {"Ba": "0.9962 0.0139 0.0039; 0.9961 0.5139 0.0038", "Ca": "0.9896 0.9962 0.4933; 0.9914 0.4527 0.4964; 0.5036 0.9527 0.0086; 0.5057 0.9733 0.4951; 0.5067 0.4962 0.0104; 0.5049 0.4733 0.4943", "Hf": "0.2575 0.2471 0.2540; 0.2599 0.2473 0.7482; 0.2500 0.7483 0.2595; 0.2518 0.7473 0.7401; 0.7405 0.2483 0.7500; 0.7460 0.7471 0.7425", "Ti": "0.7346 0.2343 0.2512; 0.7488 0.7343 0.2654", "O": "0.2318 0.2923 0.0019; 0.9949 0.2213 0.2913; 0.2933 0.0004 0.2045; 0.3139 0.2078 0.5003; 0.0000 0.2074 0.7056; 0.3034 0.0002 0.7988; 0.2944 0.7074 0.0000; 0.9914 0.7805 0.2303; 0.2191 0.5009 0.3089; 0.2283 0.8302 0.4986; 0.9981 0.7923 0.7682; 0.2012 0.5002 0.6966; 0.7697 0.2805 0.0086; 0.5097 0.3105 0.2293; 0.7060 0.0120 0.2205; 0.7073 0.2234 0.4923; 0.5014 0.3302 0.7717; 0.6911 0.0009 0.7809; 0.7087 0.7213 0.0051; 0.5077 0.7234 0.2927; 0.7795 0.5120 0.2940; 0.7707 0.8105 0.4903; 0.4997 0.7078 0.6861; 0.7955 0.5004 0.7067"}}, "notes_on_the_results": {"doubts": ["In r²SCAN+rVV10, PBEsol and the LDA the cell is polar, so its permittivity may be a frozen ferroelectric's, and far from that at room temperature."]}, "run_times": ["a search with the learned potential PET-MAD, 3 runs (20 to 40 atoms): 56 to 249 s each on 16 vCPUs (AMD EPYC, Intel Xeon).", "PBEsol permittivity and Born charges by perturbation theory in Quantum ESPRESSO (40 atoms): 2,765 s on 32 vCPUs (AMD EPYC).", "PBEsol forces on displaced atoms in Quantum ESPRESSO, 3 runs (40 atoms): 464 to 534 s each on 32 vCPUs (AMD EPYC)."]}